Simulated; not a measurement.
{"material": "4 layers of H-MoTe₂, stacked as AbA BcB AbA BaB", "series": ["4 layers of H-MoTe₂: the stacking changes"], "method": "Plane-wave PAW DFT in VASP, with static nuclei and a dipole correction, for a free-standing stack. It's relaxed in r²SCAN+rVV10 at 380 eV and 12×12 k-points, and again in each of rev-vdW-DF2, optB86b-vdW and LDA, on that method's own lattice. The lattice is the lone layer's. HSE06-D3(BJ) gives single points on the r²SCAN+rVV10 structures, at 350 eV and 6×6 k-points. Levels are generalised Kohn–Sham ones, on the mesh and the lines of symmetry, or for HSE06 on its mesh and at the main method's edges and valleys. Spin–orbit coupling is left out unless it's named, and starts with spin were tried in r²SCAN+rVV10. Each layer's type of structure is assumed, and it may never have been made in that form. The stacking is chosen, and keeps its threefold symmetry. It needn't be the lowest. The FFT grids are set by hand, so that compared runs share them, and VASP warns wherever one is under its accurate size.", "definitions": "A stacking's letters are its planes' sites from the bottom, with capitals for the anions and a space between layers. Two layers are parallel if the sites run the same way from the first plane of each to its second. The binding energy is against the layers alone on the same lattice, per area of one interface, and a spacing is between the facing planes of atoms. The potential's step is the electrostatic potential in the vacuum above less that below, and so is positive where the dipole points up. An electron's vacuum level is that much higher below than above. The polarisation is the dipole per area, which is ε₀ times the step. The moved electrons are those that cross the middle of a gap as the layers are put together.", "known_errors": ["Against measurements, r²SCAN+rVV10's mean absolute error, as a share of their mean, is 16% for the steps of BN's and four dichalcogenides' parallel stacks of 2 to 6 layers (chiefly Wang et al., arXiv:2108.07659, and Cao et al., arXiv:2407.20303; 14 values, mostly too low; 18% in changes between like cases, with 13 of 16 the right way; mark met); 0.3% for hexagonal layers' lattice constants, against their bulk crystals' (11 values, mostly too high; 2.2% in changes between like cases, with 53 of 53 the right way; mark met); 1.6% for the distances between layers' middles, against their bulk crystals' (13 values, mostly too high; 3.4% in changes between like cases, with 67 of 67 the right way; mark met). The marks are our own, and were set beforehand.", "r²SCAN+rVV10's steps are 10% off measured ones in bilayers and 20% in thicker stacks, for BN and dichalcogenides. It puts MoS₂'s above those of WS₂, MoSe₂ and WSe₂, where the one study of all four puts it lowest.", "The LDA has no long-range dispersion. Its binding energies in an early sample of bilayers differ from r²SCAN+rVV10's by 34% (144 cases, mostly below, and 50% at worst).", "Band edges and gaps weren't checked against measurements. These methods' gaps, HSE06's included, are usually under a free layer's quasiparticle gap."], "layers": [{"layer": "H-MoTe₂", "structure": "trigonal prismatic (H)", "r²SCAN+rVV10": {"own_lattice_constant_A": 3.536, "strain_percent": 0.0, "size_of_its_own_step_V": 0.0}}], "each_layer_against_the_one_below": ["parallel", "parallel", "antiparallel"], "lattice_constant_A": {"r²SCAN+rVV10": 3.536, "LDA": 3.465}, "spacings_from_the_bottom_A": {"r²SCAN+rVV10": [3.568, 3.566, 3.528], "LDA": [3.334, 3.344, 3.285]}, "potential's_step_mV": {"r²SCAN+rVV10": 0.2, "LDA": -1.1, "HSE06-D3(BJ)": 0.1}, "methods_agree_on_its_sign": "too small to tell", "polarisation_pC_per_m": {"r²SCAN+rVV10": 0.002, "LDA": -0.01, "HSE06-D3(BJ)": 0.001}, "rise_of_the_mean_potential_at_the_atoms_from_each_layer_to_the_next_mV": {"r²SCAN+rVV10": [-41.8, 48.7, -5.4], "LDA": [-48.8, 60.9, -10.5], "HSE06": [-40.9, 49.5, -7.3]}, "electrons_moved_up_across_each_gap_1e12_per_cm2": {"r²SCAN+rVV10": [1.44, -1.58, 0.09]}, "gap_eV": {"r²SCAN+rVV10": 1.011, "LDA": 0.777, "HSE06": 1.344}, "valence_and_conduction_edges_against_the_vacuum_above_eV": {"r²SCAN+rVV10": [-4.974, -3.963], "LDA": [-4.968, -4.191], "HSE06": [-5.126, -3.782]}, "their_places": {"r²SCAN+rVV10": ["Γ, with 11%, 46%, 35% and 7% on the layers from the bottom", "0.60 of the way from Γ to K, with 9%, 22%, 44% and 24% on the layers from the bottom"], "HSE06": ["Γ, with 11%, 45%, 36% and 8% on the layers from the bottom", "0.60 of the way from Γ to K, with 9%, 22%, 44% and 24% on the layers from the bottom"]}, "r²SCAN+rVV10_structure": {"cell_A": [[3.0624, -1.7681, 0.0], [3.0624, 1.7681, 0.0], [0.0, 0.0, 38.0]], "fractional_positions": {"Te": "0.0000 0.0000 0.1701; 0.0000 0.0000 0.2648; 0.3333 0.3333 0.3587; 0.3333 0.3333 0.4533; 0.0000 0.0000 0.5472; 0.0000 0.0000 0.6419; 0.3333 0.3333 0.7347; 0.3333 0.3333 0.8294", "Mo": "0.3333 0.3333 0.2174; 0.6667 0.6667 0.4060; 0.3333 0.3333 0.5945; 0.0000 0.0000 0.7821"}}, "run_times": ["r²SCAN+rVV10 relaxation in VASP, 3 runs (3 atoms): 44 to 109 s each on 8 vCPUs (AMD EPYC, Intel Xeon).", "r²SCAN+rVV10 relaxation in VASP (12 atoms): 537 s on 16 vCPUs (AMD EPYC).", "r²SCAN+rVV10 single point and bands in VASP (12 atoms): 216 s on 32 vCPUs (AMD EPYC).", "rev-vdW-DF2 relaxation in VASP, 3 runs (3 to 12 atoms): 63 to 844 s each on 8 vCPUs (AMD EPYC).", "rev-vdW-DF2 single point and bands in VASP (12 atoms): 242 s on 16 vCPUs (AMD EPYC).", "rev-vdW-DF2 single point and bands with spin–orbit coupling in VASP (12 atoms): 564 s on 32 vCPUs (AMD EPYC).", "optB86b-vdW relaxation in VASP, 3 runs (3 to 12 atoms): 58 to 444 s each on 8 vCPUs (AMD EPYC).", "optB86b-vdW single point and bands in VASP (12 atoms): 278 s on 16 vCPUs (AMD EPYC).", "LDA relaxation in VASP, 3 runs (3 to 12 atoms): 35 to 588 s each on 8 vCPUs (AMD EPYC).", "LDA single point and bands in VASP (12 atoms): 149 s on 16 vCPUs (AMD EPYC).", "r²SCAN+rVV10 single points with spin in VASP (12 atoms): 818 s on 16 vCPUs (AMD EPYC).", "r²SCAN+rVV10 single points of the layers, together and alone, in VASP (12 atoms): 388 s on 16 vCPUs (Intel Xeon).", "HSE06-D3(BJ) single point in VASP (12 atoms): 751 s on 32 vCPUs (AMD EPYC)."]}